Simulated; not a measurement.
{"formula": "Sr2MgH6", "space_group": "P-3m1", "property": "point defect", "of": {"defect": "Mg vacancy"}, "method": {"name": "HSE06 supercell at one k-point, with the atoms held where r²SCAN left them after a search in PBEsol, and corrected for its size", "program": "VASP 6.6.1, with our DFT code for the band gap and the permittivities, and pydefect 0.10.1 for the correction"}, "notes": ["Charges from +2 to −2 were calculated, in a supercell of 54 atoms whose images lie 9.5 Å apart. There, at one mean-value k-point, away from Γ, VASP relaxed 21 defect structures with PBEsol, and then, with r²SCAN, the best at each charge that the defect held. A relaxation stops, often at its first step in the second functional, once it is predicted to gain under 4 meV more in the first or 8 meV in the second, and that gain is counted. One that runs out of steps may have up to 50 meV left. The size correction (after Kumagai and Oba) uses a static permittivity of 11.9 to 17.2 by axis.", "Only the nearest neighbours are listed, so longer bonds may be left out.", "The remaining notes are on the crystal's structure and ground state.", "The gap in r²SCAN is typically 20 to 30% too narrow, by our tests."], "caution": "Some of these results are doubtful; see the notes after them.", "structure": {"cell": {"a": 5.471, "c": 4.187}, "sites": [["Sr", "2d", "1/3", "2/3", 0.2636], ["Mg", "1a", 0, 0, 0], ["H", "6i", 0.1767, 0.8233, 0.7652]], "relaxed_in": "r²SCAN", "starting_structure": "a calculated one from the Materials Project"}, "values": {"host_band_gap_eV": 3.72, "stable_charges": null, "transition_levels": [{"charges": "+2/0", "above_valence_band_eV": null, "below_conduction_band_eV": null}, {"charges": "0/-2", "above_valence_band_eV": null, "below_conduction_band_eV": null}]}, "ground_state": {"method": "r²SCAN", "program": "our DFT code", "energy_above_hull_meV_per_atom": 5, "magnetic_order": "none"}, "notes_on_the_results": {"notes": ["VASP then ran HSE06 on four of the defect's structures and on the perfect cell, with the atoms held. Those are the states that were stable in r²SCAN or might become so, and the hybrid hasn't tested any other charge. The valence-band top is the perfect cell's highest level, moved by r²SCAN's step from its k-point to the true top, and the gap of 3.7 eV is HSE06's by our DFT code.", "As the Fermi level rises through the gap, the defect's charge seems to go from +2 to 0, then −2. (+2/0) isn't settled, and came out 1.53 eV above the valence-band top and 2.19 eV below the conduction-band bottom. It takes more than one electron at once (negative U), and there the charge +1 lies 0.97 eV higher. (0/−2) isn't settled: at a charge of −1, not every starting structure settled in the search for a distortion that traps its hole. Whatever that state's energy, the charges 0 and −2 cross 2.34 eV above the valence-band top and 1.38 eV below the conduction-band bottom. The charge of 0 may not be stable at all, since the state at a charge of −1 may lie lower.", "Counting from the valence-band top, the study from r²SCAN's energies, in the same gap, has (+2/0) at 1.52 eV; (0/−2) unsettled at 2.29 eV.", "At a charge of −2, its 6 nearest H (at first 1.94 Å away) move about 0.2 Å outwards. At a charge of 0, one H atom nearby moves 2.0 Å, into the empty site, and then has 1 H at 0.79 Å. At a charge of +2, one H atom nearby moves 2.4 Å, into the empty site, and then has 1 H at 1.10 Å, while 2 other H atoms move 1.7 to 2.3 Å, and two H have formed a bond of 0.77 Å.", "At a charge of 0 or above, the vacancy's holes can bond the anions around it in many ways. So further starting structures brought those anions together, or moved one towards the empty site. The most promising new structures, if any, were also relaxed in r²SCAN, and count where it finds them clearly lower. A still lower one isn't ruled out. Not every starting structure settled in the search for a distortion that traps a hole at a charge of −2, so a lower state at a charge of −1 may have been missed.", "HSE06 often makes so wide a gap too narrow, by a few tenths of an eV or, in the widest, by over 2 eV, so levels may lie further from one edge or both than is given, and one just inside the true gap may be missed."], "on_the_method": {"known_error": "This sort of defect wasn't checked systematically, but donors' levels deeper than 0.1 eV were 0.3 eV from measured ones on average, and anion vacancies' 0.5 eV."}}, "run_times": {"this_property": ["Our DFT code, r²SCAN single point (9 atoms, 150 k-points): 7 s on 4 vCPUs (Intel Xeon).", "Our DFT code, HSE06 single point with band energies (9 atoms, 60 k-points, bands at 2 k-points): 7 s on 16 vCPUs (Intel Xeon).", "Our DFT code, r²SCAN single point with band energies (9 atoms, 189 k-points, bands at 4 k-points): 6 s on 4 vCPUs (Intel Xeon).", "Our DFT code, r²SCAN DFPT Γ-point phonons, permittivity and Born charges with their ground state (9 atoms, 150 k-points, further k-points of its own for the field's response): 10 s on 16 vCPUs (AMD EPYC).", "pydefect, finite-size charge corrections, 32 runs: 1 to 3 s each on 4 vCPUs, summing to 69 s.", "Its runs, timed or not, include those on the perfect crystal, and the semilocal search for the defect's structures."]}}